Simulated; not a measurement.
{"formula": "ScHfPtZn", "space_group": "F-43m", "property": "plasma frequency and Fermi velocity", "method": {"name": "r²SCAN", "program": "The DFT code and BoltzTraP2 26.3.1", "known_error": "In our tests on 28 metals, its plasma frequencies missed the measured ones by 13% in the median and were mostly too high, most of all in the magnets Fe and FeSn, at 1.7 and 2.6 times the measured."}, "notes": ["BoltzTraP2 interpolated the bands from 104 irreducible k-points. The sums over the Fermi surface are at 300 K, without spin–orbit coupling. The plasma frequency is Drude's, unscreened. All electrons are taken to have one mean free path λ, which isn't calculated. Correlations that make electrons heavier are left out."], "values": {"plasma_frequency_eV": 4.81, "rms_fermi_velocity_1e5_m_per_s": 4.37, "resistivity_times_mean_free_path_1e-16_ohm_m2": 9.89}, "structure": {"cell": {"a": 6.607}, "sites": [["Sc", "4a", 0, 0, 0], ["Hf", "4b", 0.5, 0.5, 0.5], ["Pt", "4c", 0.25, 0.25, 0.25], ["Zn", "4d", 0.75, 0.75, 0.75]], "relaxed_in": "r²SCAN", "starting_structure": "a calculated one from the Alexandria database"}, "ground_state": {"method": "r²SCAN", "program": "dft", "energy_above_hull_meV_per_atom": 102, "magnetic_order": "none"}, "notes_on_the_results": {"notes": ["On their own k-mesh, these sums have 0.84 states per eV and atom at the Fermi level."]}, "run_times": {"this_property": ["r²SCAN single point with band energies, 3 runs (4 atoms, 9×9×9 k-mesh): from 8 s (bands at 45 k-points) to 17 s (bands at 320 k-points) on 4 vCPUs, summing to 34 s.", "BoltzTraP2, band interpolation and Boltzmann transport, 2 runs (4 atoms, 4 bands): 6 s (45 irreducible k-points) and 6 s (104 irreducible k-points) on 4 vCPUs (Intel Xeon).", "Together these used 3.1 vCPU-minutes."]}}